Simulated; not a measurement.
{"formula": "BaAl2O4", "space_group": "Ama2", "property": "large polarons", "method": {"name": "r²SCAN, by Fröhlich's model and Feynman's solution of it, from the band masses, the Born charges and the vibrations at Γ", "program": "dft", "known_error": "In our tests on six simple semiconductors and halides, the electrons' coupling lay within 20% of the value that follows from measurements in five (listed by Devreese, arXiv:cond-mat/0004497) and was half of it in CuCl (whose measured phonon we took from memory), and holes, edges of d or f bands and compounds of Pb, Bi or Po weren't tested."}, "notes": ["Masses are in electron masses, at the polar phonons' energy from each band edge, and α is the Fröhlich coupling. The model leaves out short-range forces, which can trap a carrier whatever its α.", "The remaining notes are on the crystal's structure and ground state.", "The gap in r²SCAN is typically 20 to 30% too narrow, by our tests."], "caution": "Some of these results are doubtful; see the notes after them.", "values": {"electron_frohlich_coupling": 3.13, "electron_polaron_binding_meV": 149, "electron_polaron_mass_m_e": 0.9, "hole_frohlich_coupling": 6.17, "hole_polaron_binding_meV": null, "hole_polaron_mass_m_e": null, "mean_longitudinal_polar_phonon_meV": 46}, "structure": {"cell": {"a": 8.808, "b": 9.124, "c": 5.172}, "sites": [["Ba", "4b", 0.25, 0.003, 0], ["Al", "8c", 0.0546, 0.3303, 0.0111], ["O", "4a", 0, 0, 0.6385], ["O", "4b", 0.25, 0.3181, 0.066], ["O", "8c", 0.0252, 0.3191, 0.6759]], "relaxed_in": "r²SCAN", "starting_structure": "a calculated one from the Open Quantum Materials Database"}, "ground_state": {"method": "r²SCAN", "program": "dft", "energy_above_hull_meV_per_atom": 0, "magnetic_order": "none"}, "notes_on_the_results": {"notes": ["ε∞ is 2.87 and ε₀ is 9.81, and 1/ε∞ − 1/ε₀, as a mean over directions, is 0.246. The longitudinal polar modes that screen most lie between 21 and 117 meV. One mean stands for them only roughly.", "Electrons, at Γ: the conductivity mass is 0.47, and α uses ⟨√m⟩² = 0.47. Summed over the polar modes, α is 3.13, and with a mean phonon of 46 meV the length √(ħ/2mω) is 13.4 Å. The polaron is bound by 149 meV, and its mass is 0.90.", "Holes, at Γ: the conductivity mass is 1.6, and α uses ⟨√m⟩² = 1.8. Summed over the polar modes, α is 6.17, and with a mean phonon of 46 meV the length √(ħ/2mω) is 6.8 Å. The polaron is bound by 317 meV, and its mass is 29. With the band's anisotropy, the coupling is taken to add to the polaron's mass as α = 7.31 would in a round band. By direction and band, the masses run from about 1.1 to 6.6 or more, so one mass stands for them only roughly. The polaron's binding and mass count as no value, since so strongly coupled a carrier may well trap itself and hop, which a large polaron's model doesn't describe."]}, "run_times": {"this_property": ["r²SCAN DFPT Γ-point phonons, permittivity and Born charges with their ground state (14 atoms, 48 k-points, further k-points of its own for the field's response): 25 s on 16 vCPUs (AMD EPYC).", "r²SCAN single point with band energies, 4 runs (14 atoms, 48 k-points): from 9 s (bands at 12 k-points) to 17 s (bands at 56 k-points) on 4 vCPUs (AMD EPYC), summing to 47 s.", "Together these used 9.8 vCPU-minutes."]}}